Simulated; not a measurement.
{"formula": "MgCrBO4", "space_group": "Pnma", "property": "electric field gradients and quadrupole couplings", "method": {"name": "r²SCAN+U (U = 1 eV on Cr)", "program": "dft", "known_error": "In our tests on 74 crystals, none a known magnet or with a U, 83 quadrupole couplings lay typically 10% from the measured ones, but small ones can be far off, and in four salts with nearly degenerate d orbitals Fe's Mössbauer splittings were mostly 1.6 to 3 times too large."}, "notes": ["The gradients are for atoms at rest. Vzz is the tensor's principal value of largest size. A coupling is the size of eQVzz/h, for the isotope's tabulated quadrupole moment Q (Stone, IAEA, INDC(NDS)-0833, 2021). A site's number counts its element's sites in the structure's order.", "The gradients are those of the magnetic state, whose order, uneven filling of the orbitals or slight distortion can give a site a gradient or an asymmetry that the structure's symmetry forbids. Where it makes a site's atoms differ, the largest is given. An NQR line leaves out the hyperfine field of that order, which would split it.", "The remaining notes are on the crystal's structure and ground state.", "In our tests on oxides, the gap in r²SCAN with a U missed measured ones by 0.5 eV on average, and was about as often too wide as too narrow.", "r²SCAN+U can choose the wrong magnetic order, or give one to a crystal that really has none."], "caution": "Some of these results are doubtful; see the notes after them.", "values": {"sites": {"Mg": {"Vzz_1e21_V_per_m2": 1.11, "asymmetry": 0.24, "isotope": "25Mg", "quadrupole_coupling_size_MHz": 5.35, "highest_NQR_line_MHz": 1.59}, "Cr": {"Vzz_1e21_V_per_m2": -3.33, "asymmetry": 0.83, "isotope": "53Cr", "quadrupole_coupling_size_MHz": 12.1, "highest_NQR_line_MHz": 6.7}, "B": {"Vzz_1e21_V_per_m2": 0.63, "asymmetry": 0.03, "Vzz_axis": "towards a neighbouring O", "isotope": "11B", "quadrupole_coupling_size_MHz": 0.621, "highest_NQR_line_MHz": 0.31}, "O1": {"Vzz_1e21_V_per_m2": 3.41, "asymmetry": 0.21, "isotope": "17O", "quadrupole_coupling_size_MHz": 2.11, "highest_NQR_line_MHz": 0.628}, "O2": {"Vzz_1e21_V_per_m2": 6.27, "asymmetry": 0.52, "isotope": "17O", "quadrupole_coupling_size_MHz": 3.88, "highest_NQR_line_MHz": 1.11}, "O3": {"Vzz_1e21_V_per_m2": -5.72, "asymmetry": 0.92, "isotope": "17O", "quadrupole_coupling_size_MHz": 3.54, "highest_NQR_line_MHz": 0.948}}}, "structure": {"cell": {"a": 9.939, "b": 5.792, "c": 4.424}, "sites": [["Mg", "4c", 0.2244, 0.25, 0.4886], ["Cr", "4a", 0, 0, 0], ["B", "4c", 0.4088, 0.25, 0.9162], ["O", "4c", 0.0509, 0.25, 0.7268], ["O", "4c", 0.4124, 0.25, 0.245], ["O", "8d", 0.1544, 0.5437, 0.2786]], "relaxed_in": "r²SCAN+U (U = 1 eV on Cr)", "starting_structure": "a guess, made by putting other elements into another crystal's structure, and relaxing or resizing it with learned potentials"}, "ground_state": {"method": "r²SCAN+U", "program": "dft", "energy_above_hull_meV_per_atom": 0, "magnetic_order": "antiferromagnetic"}, "notes_on_the_results": {"notes": ["Among the atoms of B, Vzz lies along 2 different directions.", "By Löwdin's projections, B's p orbital along the axis of Vzz holds 0.59 electrons, and the two across it 0.62 each on average. These counts move charge from anions to cations, so they compare only between sites with like neighbours, and to about 0.03 electron. In our tests an imbalance of under 0.2 electron followed the gradient poorly.", "Where the asymmetry is near 1, Vzz's sign and axis say little."]}, "run_times": {"this_property": ["r²SCAN+U single point with electric field gradients (28 atoms, 180 k-points, spin-polarised): 38 s on 16 vCPUs (AMD EPYC).", "r²SCAN+U single point (28 atoms, 180 k-points, spin-polarised): 41 s on 16 vCPUs (AMD EPYC).", "Together these used 21 vCPU-minutes."]}}